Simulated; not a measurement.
{"formula": "CeHgBr6", "space_group": "P-31m", "property": "band gap", "method": {"name": "HSE06, without phonons or spin–orbit coupling, but for the values that name the coupling", "program": "dft", "known_error": "In our three tests on gaps that end in an empty f level, HSE06 without spin–orbit coupling lay 0 to 1.1 eV above the measured optical gap."}, "notes": ["HSE06's band edges were sought on its k-mesh, at points where the ground state's bands lie at or near their edges, and where its own levels pointed to a narrower gap. So a place that symmetry doesn't fix is usually taken from those bands, and is only rough.", "The change that spin–orbit coupling makes to the gap is from HSE06 made self-consistent with it.", "Coordinates of k are in the reciprocal axes of the conventional cell.", "The remaining notes are on the crystal's structure and ground state.", "r²SCAN leaves the 4f electron of trivalent Ce at the Fermi level, which can make an insulator a metal. A partly filled 4f shell has several states in r²SCAN, and a calculation can end in one that is up to 0.1 eV per atom above the lowest."], "caution": "The crystal's structure or ground state is in some doubt; see the notes after the results.", "structure": {"cell": {"a": 6.7, "c": 6.891}, "sites": [["Ce", "1a", 0, 0, 0], ["Hg", "1b", 0, 0, 0.5], ["Br", "6k", 0.3314, 0, 0.2469]], "relaxed_in": "r²SCAN+rVV10", "starting_structure": "a calculated one from the Alexandria database"}, "values": {"band_gap_eV": 2.33, "gap_type": "indirect, but nearly direct", "valence_top_at": "near k = (0.22, −0.11, 0.17)", "conduction_bottom_at": "M", "least_direct_gap_eV": 2.36, "least_direct_gap_at": "near k = (0.3, −0.14, 0.09)", "band_gap_with_spin_orbit_eV": 2.1, "least_direct_gap_with_spin_orbit_eV": 2.11}, "ground_state": {"method": "r²SCAN+rVV10", "program": "dft", "energy_above_hull_meV_per_atom": 57, "band_gap_eV": 1.22, "band_gap_with_spin_orbit_eV": 1.07, "magnetic_order": "none"}, "notes_on_the_results": {"notes": ["The remaining notes are on the crystal's structure and ground state.", "The crystal's relaxation began in space group C2/m with 8 atoms in the primitive cell, and ended within 0.03 Å of the higher symmetry of space group P-31m.", "Its Ce comes out tetravalent, with no moment, which is doubtful in a compound without N, O, F or Cl: in our tests Ce was trivalent in all 30 such compounds that had a gap and a measured structure, though most of their formulas ask for that. So the real crystal, if it exists, may have moments on Ce, and then a narrower gap or none, whatever the method's usual error."]}, "run_times": {"this_property": ["HSE06 single point with band energies, 2 runs (8 atoms): 58 s (3×3×3 k-mesh, bands at 4 k-points) and 2.5 min (4×4×4 k-mesh, bands at 7 k-points) on 16 vCPUs (Intel Xeon).", "HSE06+SOC single point with band energies (8 atoms, 3×3×3 k-mesh, bands at 4 k-points): 6.8 min on 16 vCPUs (Intel Xeon).", "Together these used 2.7 vCPU-hours."]}}